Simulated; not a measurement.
{"property": "nucleation of a metal on a surface: a small cluster, flat against heaped", "metal": "Rh", "atoms": 6, "substrate": "bare monoclinic WO₃(001)", "series": ["Rh clusters on bare monoclinic WO₃(001), by the number of atoms", "Clusters of 6 atoms on bare monoclinic WO₃(001), by the metal", "Clusters of 6 Rh atoms, by the substrate"], "slab": "The slab was cut from the bulk crystal, with 4 layers of octahedra, of which the lowest 2 are held. Half of the outer W keep their upright O. Its back is bare and relaxed. Its cell has 128 atoms. The crystal's relaxed lattice is up to 2.5% from the measured one (Acta Cryst. B 25, 1420), and the slab's W planes lie 3 to 4% further apart than in that relaxed crystal. A metal can give electrons to this oxide's low empty band. Its energies would then depend more on the cell, the k-mesh and any self-trapping, which weren't tested here.", "method": "Plane-wave PAW DFT, with a dipole correction, a 2×2 k-mesh and 0.03 eV of Gaussian smearing, from which the energies are extrapolated to none. r²SCAN+rVV10 (cutoff 570 eV) chose the structures. PBEsol (510 eV) and rev-vdW-DF2 (510 eV) relaxed those again wherever they give a value, with no wider search. All are on r²SCAN+rVV10's lattice. HSE06+D3(BJ) (510 eV) gives single points on r²SCAN+rVV10's structures. In the DFT code each final energy had a search for lower electronic states with collinear spins, which doesn't try every magnetic order. There is no spin–orbit, zero-point or thermal term, and no vibrations were calculated. The free atom is in each method's lowest state, which needn't be the real atom's.", "search": "The learned potentials PET-MAD-S v1.6.0 and PET-OMat-S v1.0.0 (with D3) and a third one relaxed 658 random, grown and altered starts, some of them as deep as the lone adatom, and any that split or came within 4.3 Å of its periodic image was dropped. r²SCAN+rVV10 at 450 eV on a 1×1 k-mesh shifted off Γ began to relax 30 of their low structures, and went on with 10, of which 2 had the full settings. A potential also chose some of the relaxations' steps, but every structure here ends on DFT's own forces (at most 0.06 eV/Å, or 0.08 in the other relaxed methods).", "definitions": "A cluster is heaped if an atom sits on top of others, or stands over 1.2 Å above one and clearly further from the slab, so an upright one counts. Any other is called flat, and can be tilted, puckered or even three-dimensional. Either may be a saddle. One under which a bond of the slab has parted counts apart, as reacted. Reactions, alloying and defects weren't searched for. But for their difference, the energies are of the lower of flat and heaped, and a positive binding is a gain.", "known_errors": "This method missed our own marks against measurements. In r²SCAN+rVV10, dimers' binding on metals had a median error of 47% (0.09 eV; always guessing the measured median gives 34%), too strong in 6 of 14, with the right sign in 10 of 11 changes over 0.1 eV. Lone atoms' binding, nearly all on metals, had a median error of 26% (0.53 eV; always guessing the measured median gives 15%), too strong in 21 of 26, with the right sign in 48 of 62 changes over 0.1 eV. Whether the flat cluster of six is the lower gave the observed wetting in 50 of 59 pairs, and wrongly said 'wets' in 9 and 'does not wet' in 0, while guessing that metals alone are wetted gets 50. No nitride, silica or passivated face was among these. A search of twice the effort from another seed, on 25 random pairs of this sort, ended over 0.1 eV lower for 8 of 129 structures and as much higher for 1 (by at most 1.2 eV, or 11% of that one's binding against free atoms). It found 6 forms that the first hadn't, and missed 3. With a denser mesh (and a metal one layer thicker) or a wider sheet, the binding per atom of 12 clusters of four against free atoms moved by at most 0.09 eV (2%). Heaped less flat moved by at most 0.11 eV (10% of its mean size), but for one case whose new search missed the lowest heap, by 2.0 eV.", "doubts": ["Some of these results are doubtful; see the notes after them."], "note": "Its flat form's atoms differ in height by 1.5 Å, so that form isn't a level layer.", "energies_eV": {"heaped less flat, for the whole cluster (positive if flat is lower)": {"r²SCAN+rVV10": -2.31, "PBEsol": -2.03, "rev-vdW-DF2": -2.09, "HSE06+D3(BJ)": -2.3}, "binding per atom, against lone adatoms": {"r²SCAN+rVV10": 0.49, "PBEsol": 0.86, "rev-vdW-DF2": 0.91, "HSE06+D3(BJ)": 0.44}, "binding of the last atom, against a lone adatom": {"r²SCAN+rVV10": 0.91, "PBEsol": 0.92, "rev-vdW-DF2": 1.06}, "energy per atom over the bulk metal": {"r²SCAN+rVV10": 1.81, "PBEsol": 1.89, "rev-vdW-DF2": 1.82}, "binding per atom, against free atoms": {"r²SCAN+rVV10": 3.98, "PBEsol": 4.78, "rev-vdW-DF2": 4.29, "HSE06+D3(BJ)": 3.2}, "binding against two clusters, of 4 and 2 atoms": {"r²SCAN+rVV10": 2.59, "PBEsol": 2.94, "rev-vdW-DF2": 2.87, "HSE06+D3(BJ)": 2.65}, "binding against two clusters, of 3 and 3 atoms": {"r²SCAN+rVV10": 3.14, "PBEsol": 3.13, "rev-vdW-DF2": 3.21}}, "agreement_on_the_sign": {"heaped less flat, for the whole cluster (positive if flat is lower)": "all 4 methods agree", "binding per atom, against lone adatoms": "all 4 methods agree"}, "structures_in_r²SCAN+rVV10": {"surface_cell_ang": [[10.42, 0.0], [-0.04, 10.42]], "flat": {"shape": "three-dimensional", "raised_atoms": 0, "distances_between_neighbours_ang": [2.4, 2.43, 2.43, 2.44, 2.49, 2.5, 2.53, 2.53, 2.54, 3.17], "each_atom's_nearest_in_the_slab_ang": ["O 2.18", "O 1.97", "O 2.06", "O 2.07, O 2.19", "O 1.91", "O 1.97, O 2.05"], "heights_over_the_clean_slab's_highest_atom_but_H_ang": [0.05, 0.68, 1.31, -0.15, 1.34, 0.12], "largest_move_of_a_slab_atom_but_H_ang": 0.61, "bader_charge_e": 1.75, "atoms'_Hirshfeld_moments_muB": [0.2, 0.6, 1.2, 0.0, -0.2, 0.0], "moment_of_the_cell_muB": 2.1, "work_function_eV": 4.6, "binding_within_the_cluster_lifted_off_and_frozen_eV": 14.9, "binding_of_that_frozen_cluster_to_the_slab_eV": 6.68, "distance_to_its_periodic_image_ang": 5.6, "atoms_from_its_middle_ang": ["Rh -0.47 -0.16 -0.50", "Rh 1.27 -1.73 0.12", "Rh 1.49 0.72 0.75", "Rh 0.20 2.28 -0.71", "Rh -1.57 1.54 0.78", "Rh -0.92 -2.65 -0.44"], "nearest_slab_atoms_ang": ["O -2.81 1.90 -0.63", "O 2.28 -3.15 -0.81", "O -0.81 -2.35 -2.39", "O -2.61 -3.80 -0.60", "O 2.90 1.34 -0.61", "O -0.97 2.98 -2.26", "O -1.36 0.28 -2.44", "O 1.53 3.23 -2.17", "W -2.47 -3.44 -2.35", "W 0.25 -0.80 -3.04", "O 1.33 0.68 -2.95", "W 0.14 4.36 -3.01", "W 2.83 1.75 -2.33", "O 1.68 -1.95 -3.09", "W -2.56 1.78 -2.40", "O -1.25 -4.93 -2.79", "O -3.57 -1.92 -2.38"]}, "heaped": {"shape": "three-dimensional", "raised_atoms": 3, "distances_between_neighbours_ang": [2.38, 2.39, 2.5, 2.51, 2.51, 2.54, 2.54, 2.55, 2.58, 2.59, 2.59, 2.68], "each_atom's_nearest_in_the_slab_ang": ["O 2.05, O 2.08", "O 4.45", "O 2.09", "O 2.12", "O 2.05", "O 2.07"], "heights_over_the_clean_slab's_highest_atom_but_H_ang": [-0.4, 2.88, 1.44, 1.51, 0.9, 0.82], "largest_move_of_a_slab_atom_but_H_ang": 0.34, "bader_charge_e": 1.61, "atoms'_Hirshfeld_moments_muB": [0.7, 1.4, 1.1, 1.2, 1.6, 1.6], "moment_of_the_cell_muB": 8.1, "work_function_eV": 3.97, "binding_within_the_cluster_lifted_off_and_frozen_eV": 16.82, "binding_of_that_frozen_cluster_to_the_slab_eV": 7.08, "distance_to_its_periodic_image_ang": 7.7, "atoms_from_its_middle_ang": ["Rh -0.05 -0.59 -1.59", "Rh 0.07 0.39 1.69", "Rh 1.31 -1.23 0.25", "Rh -1.37 -1.15 0.32", "Rh -1.23 1.31 -0.29", "Rh 1.28 1.27 -0.37"], "nearest_slab_atoms_ang": ["O 1.22 -0.85 -3.18", "O -2.33 2.69 -1.34", "O 2.23 2.85 -1.33", "O -1.42 -0.48 -3.15", "O 2.59 -2.13 -1.13", "O -2.69 -1.95 -1.14", "W 0.10 0.70 -3.79", "O -1.04 -3.16 -2.96", "W -2.56 -2.01 -2.91", "O 1.60 1.72 -3.70", "W 2.72 -2.04 -2.89"]}}, "states_in_HSE06+D3(BJ)": {"flat": {"moment_of_the_cell_muB": 2.0, "work_function_eV": 4.61}, "heaped": {"moment_of_the_cell_muB": 8.0, "work_function_eV": 3.87}, "clean slab": {"band_edges_from_the_vacuum_on_a_2x2_mesh_through_Gamma_eV": [-9.0, -6.79]}, "D3's_part_of_heaped_less_flat_which_can_jump_with_coordination_eV": 0.39}, "lone_adatom": {"binding_against_the_free_atom_eV": {"r²SCAN+rVV10": 3.49, "PBEsol": 3.92, "rev-vdW-DF2": 3.38, "HSE06+D3(BJ)": 2.76}, "in_r²SCAN+rVV10": {"each_atom's_nearest_in_the_slab_ang": ["O 2.09, O 2.23, O 2.28, O 2.37"], "heights_over_the_clean_slab's_highest_atom_but_H_ang": [-0.2], "largest_move_of_a_slab_atom_but_H_ang": 0.57, "bader_charge_e": 0.81, "atoms'_Hirshfeld_moments_muB": [1.7], "moment_of_the_cell_muB": 1.8, "work_function_eV": 5.88}}, "free_atom's_unpaired_electrons": {"r²SCAN+rVV10": 3.0, "PBEsol": 3.0, "rev-vdW-DF2": 3.0, "HSE06+D3(BJ)": 3.0}, "bulk_metal_cohesive_energy_eV": {"r²SCAN+rVV10": 5.79, "PBEsol": 6.67, "rev-vdW-DF2": 6.11}, "clean_slab_in_r²SCAN+rVV10": {"band_edges_from_the_vacuum_on_a_2x2_mesh_through_Gamma_eV": [-8.25, -6.91]}, "other_runs": "Those of the lone adatom, the clean slab and the other references are in this pair's record of two atoms, and each smaller cluster's in its own.", "notes_on_the_results": {"doubts": ["Under the flat cluster of 5, a slab atom over 4.5 Å away moved by 0.5 Å, so its energy may include a change of the surface itself.", "Under the flat cluster, a slab atom over 4.5 Å away moved by 0.4 Å, so its energy may include a change of the surface itself.", "The program questioned the state or energy of the lone adatom in HSE06+D3(BJ) (dispersion_reference_change), the heaped cluster of 5 in r²SCAN+rVV10 (unconfirmed_state), the flat cluster in HSE06+D3(BJ) (dispersion_reference_change, excitonic_instability), the heaped cluster in rev-vdW-DF2 (unconfirmed_state), the heaped cluster in HSE06+D3(BJ) (dispersion_reference_change, excitonic_instability) and the clean slab in HSE06+D3(BJ) (dispersion_reference_change)."]}, "run_times": ["relaxations with a learned potential, and not DFT, 5 runs (134 atoms): 2 to 28 s each on one shared H100.", "search for a cluster's structures on the learned potential PET-MAD-S v1.6.0 (134 atoms): 1,911 s on 8 vCPUs (AMD EPYC).", "search for a cluster's structures on the learned potential PET-OMat-S v1.0.0 (134 atoms): 2,240 s on 8 vCPUs (AMD EPYC).", "r²SCAN+rVV10 points of a first look at a cluster, in the DFT code, 10 runs (134 atoms): 291 to 1,967 s each on 8 vCPUs (AMD EPYC, AMD EPYC 9755, Intel Xeon).", "r²SCAN+rVV10 points of a first look at a cluster (first steps chosen on PET-MAD-S v1.6.0, corrected to them), in the DFT code, 11 runs (134 atoms): 333 to 1,222 s each on 8 vCPUs (AMD EPYC, AMD EPYC 9755, Intel Xeon).", "r²SCAN+rVV10 points of a first look at a cluster (first steps chosen on PET-OMat-S v1.0.0, corrected to them), in the DFT code, 9 runs (134 atoms): 421 to 1,032 s each on 8 vCPUs (AMD EPYC, AMD EPYC 9755, Intel Xeon).", "r²SCAN+rVV10 points that relax a cluster, in the DFT code, 4 runs (134 atoms): 517 to 1,124 s each on 8 vCPUs (AMD EPYC, AMD EPYC 9755).", "r²SCAN+rVV10 points that relax a cluster (first steps chosen on PET-MAD-S v1.6.0, corrected to them), in the DFT code, 4 runs (134 atoms): 658 to 955 s each on 8 vCPUs (AMD EPYC, AMD EPYC 9755, Intel Xeon).", "r²SCAN+rVV10 points that relax a cluster, with the search for lower states, in the DFT code, 2 runs (134 atoms): 2,873 to 3,790 s each on 16 vCPUs (AMD EPYC).", "search for a cluster's structures at the lone adatom's depth, on the learned potential PET-MAD-S v1.6.0 (134 atoms): 510 s on 16 vCPUs (AMD EPYC).", "search for a cluster's structures at the lone adatom's depth, on the learned potential PET-OMat-S v1.0.0 (134 atoms): 438 s on 16 vCPUs (AMD EPYC).", "r²SCAN+rVV10 points that relax a cluster (first steps chosen on PET-OMat-S v1.0.0, corrected to them), in the DFT code, 2 runs (134 atoms): 1,925 to 3,834 s each on 8 vCPUs (Intel Xeon).", "PBEsol points that relax a cluster, with the search for lower states, in the DFT code, 2 runs (134 atoms): 796 to 1,569 s each on 16 vCPUs (AMD EPYC).", "rev-vdW-DF2 points that relax a cluster, with the search for lower states, in the DFT code, 2 runs (134 atoms): 871 to 1,218 s each on 16 vCPUs (AMD EPYC).", "HSE06+D3(BJ) single point of a cluster on its slab, with the search for lower states, in the DFT code (134 atoms): 20,187 s on 32 vCPUs (AMD EPYC).", "r²SCAN+rVV10 single points of a cluster lifted off its slab, with the search for lower states, in the DFT code, 2 runs (6 atoms): 2,134 to 2,354 s each on 8 vCPUs (Intel Xeon).", "HSE06+D3(BJ) single point, with no result as it ran out of memory: 8,055 s on 32 vCPUs (Intel Xeon).", "HSE06+D3(BJ) single point of a cluster on its slab, with the search for lower states, in the DFT code (134 atoms): 329 s on one H100."]}